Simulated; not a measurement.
{"material": "amorphous Ho₀.₇Ta₀.₃O₁.₈ on GaN", "family": "amorphous insulators on GaN and silicon carbide", "design": {"channel": "GaN", "host": "Ho", "guest": "Ta", "share": 0.3, "nitrogen": 0}, "what": "one periodic stack of amorphous Ho₀.₇Ta₀.₃O₁.₈ and GaN(0001), with two interfaces", "formula": "Ga120Ho25Ta11H18N120O74", "method": "Quenched from the melt with the learned potential PET-MAD, and partly relaxed in r²SCAN (our DFT code) with the channel's inner planes held. The barriers use this stack's line-up, HSE06 edges for the channel, and dielectric-dependent PBE0 edges for the vibrating glass. The channel is two mirrored halves, whose backs are capped with hydrogen and face each other across a gap.", "check_against_measurements": {"summary": "Barriers for holes were compared with 18 photoemission values from three groups, mostly of simple oxides on GaN. A change of insulator within one group's values was 0.63 eV off, against 1.03 eV for predicting no change, but among the metal oxides alone it was hardly better than predicting no change. Barriers for electrons failed the same check (1.6 eV off, no better than no change), and oxynitrides, the interface's own dipole and the other properties are unchecked.", "properties": {"barrier for holes": {"bar": "missed, with an error in a change of 0.63 eV, where 0.5 was allowed and predicting no change gives 1.03", "least_change_taken_as_resolved": "0.65 eV"}}, "failed": {"barrier for electrons": "an error in a change of 1.63 eV, against a bar of 0.50 and 1.60 for predicting no change"}}, "known_limit": "Against 12 measured cases on GaN and SiC, ten of this method's conduction edges were within about 0.8 eV, as often high as low. MgO's was about 3 eV too low, and that of an oxide of Al and Ti 1.5 eV too high. So a change in the barrier for electrons between insulators was no better than predicting none. Where our DFT code holds a lanthanide's 4f shell in the core, it uses pslibrary's PAW files with an added f projector. That projector was set by agreement with VASP, so a repeat in VASP isn't wholly independent.", "caveats": ["The learned potential treated Ho as Y. DFT has Ho with its 4f shell in the core, so the edges leave out any 4f levels.", "By our own rule, a cell is partly crystallised if its cations' strongest Bragg peak is over half a perfect crystal's. Glassy ones have 0.15 to 0.4 of it, and some lie between.", "The hybrid's gaps of these glasses can miss those of real films by about 2 eV either way. Silica's is 9.9 eV against a measured 8.9 (Afanas'ev and Stesmans, 2000), and MgO's barriers on GaN are 2.3 eV for holes and 0.1 for electrons, against a measured 1.2 and 2.8 (Supardan and colleagues, 2019)."], "quench_ps": 13.8, "partly_crystallised": false, "strongest_bragg_peak_of_the_cations": 0.325, "barriers_ev": {"electrons": 1.307, "holes": 1.582}, "r2scan_gap_at_one_k_point_ev": 2.391, "largest_force_left_ev_angstrom": 0.384, "structure_from_learned_potential": {"lattice_angstrom": [[9.567, 5.524, 0.0], [-9.567, 5.524, 0.0], [0.0, 0.0, 45.163]], "sites_fractional": [["Ga", 0.9905, 0.4999, 0.6222], ["Ga", 0.1637, 0.8303, 0.6199], ["Ga", 0.9974, 0.003, 0.6217], ["Ga", 0.1611, 0.3338, 0.6217], ["Ga", 0.3344, 0.6638, 0.6231], ["Ga", 0.3268, 0.1606, 0.6224], ["Ga", 0.4988, 0.4979, 0.6211], ["Ga", 0.6658, 0.8372, 0.6216], ["Ga", 0.4926, 0.994, 0.6208], ["Ga", 0.6551, 0.3226, 0.6186], ["Ga", 0.8311, 0.6731, 0.618], ["Ga", 0.8285, 0.1663, 0.6217], ["N", 0.1643, 0.6609, 0.6079], ["N", 0.3294, 0.9978, 0.6064], ["N", 0.1623, 0.1677, 0.6074], ["N", 0.331, 0.4977, 0.6077], ["N", 0.4971, 0.8304, 0.607], ["N", 0.4918, 0.3293, 0.6064], ["N", 0.6608, 0.6683, 0.6066], ["N", 0.8314, 0.0021, 0.607], ["N", 0.6617, 0.1596, 0.6064], ["N", 0.8238, 0.4985, 0.6067], ["N", 0.0003, 0.838, 0.6061], ["N", 0.994, 0.3334, 0.6077], ["Ga", 0.1668, 0.6654, 0.5644], ["Ga", 0.3332, 0.0004, 0.5637], ["Ga", 0.1663, 0.1669, 0.5643], ["Ga", 0.333, 0.5, 0.5643], ["Ga", 0.4995, 0.8326, 0.564], ["Ga", 0.4982, 0.3328, 0.5636], ["Ga", 0.6651, 0.6669, 0.5635], ["Ga", 0.8332, 0.0003, 0.5639], ["Ga", 0.6663, 0.1651, 0.5634], ["Ga", 0.8325, 0.4997, 0.5635], ["Ga", 0.0008, 0.8349, 0.5633], ["Ga", 0.9993, 0.3333, 0.5643], ["N", 0.0, 0.5, 0.5496], ["N", 0.1667, 0.8333, 0.5496], ["N", 0.0, 0.0, 0.5496], ["N", 0.1667, 0.3333, 0.5496], ["N", 0.3333, 0.6667, 0.5496], ["N", 0.3333, 0.1667, 0.5496], ["N", 0.5, 0.5, 0.5496], ["N", 0.6667, 0.8333, 0.5496], ["N", 0.5, 0.0, 0.5496], ["N", 0.6667, 0.3333, 0.5496], ["N", 0.8333, 0.6667, 0.5496], ["N", 0.8333, 0.1667, 0.5496], ["Ga", 0.0, 0.5, 0.5062], ["Ga", 0.1667, 0.8333, 0.5062], ["Ga", 0.0, 0.0, 0.5062], ["Ga", 0.1667, 0.3333, 0.5062], ["Ga", 0.3333, 0.6667, 0.5062], ["Ga", 0.3333, 0.1667, 0.5062], ["Ga", 0.5, 0.5, 0.5062], ["Ga", 0.6667, 0.8333, 0.5062], ["Ga", 0.5, 0.0, 0.5062], ["Ga", 0.6667, 0.3333, 0.5062], ["Ga", 0.8333, 0.6667, 0.5062], ["Ga", 0.8333, 0.1667, 0.5062], ["N", 0.1667, 0.6667, 0.4921], ["N", 0.3333, 1.0, 0.4921], ["N", 0.1667, 0.1667, 0.4921], ["N", 0.3333, 0.5, 0.4921], ["N", 0.5, 0.8333, 0.4921], ["N", 0.5, 0.3333, 0.4921], ["N", 0.6667, 0.6667, 0.4921], ["N", 0.8333, 1.0, 0.4921], ["N", 0.6667, 0.1667, 0.4921], ["N", 0.8333, 0.5, 0.4921], ["N", 0.0, 0.8333, 0.4921], ["N", 1.0, 0.3333, 0.4921], ["Ga", 0.1667, 0.6667, 0.4487], ["Ga", 0.3333, 1.0, 0.4487], ["Ga", 0.1667, 0.1667, 0.4487], ["Ga", 0.3333, 0.5, 0.4487], ["Ga", 0.5, 0.8333, 0.4487], ["Ga", 0.5, 0.3333, 0.4487], ["Ga", 0.6667, 0.6667, 0.4487], ["Ga", 0.8333, 1.0, 0.4487], ["Ga", 0.6667, 0.1667, 0.4487], ["Ga", 0.8333, 0.5, 0.4487], ["Ga", 0.0, 0.8333, 0.4487], ["Ga", 1.0, 0.3333, 0.4487], ["N", 0.0, 0.5, 0.4346], ["N", 0.1667, 0.8333, 0.4346], ["N", 0.0, 0.0, 0.4346], ["N", 0.1667, 0.3333, 0.4346], ["N", 0.3333, 0.6667, 0.4346], ["N", 0.3333, 0.1667, 0.4346], ["N", 0.5, 0.5, 0.4346], ["N", 0.6667, 0.8333, 0.4346], ["N", 0.5, 0.0, 0.4346], ["N", 0.6667, 0.3333, 0.4346], ["N", 0.8333, 0.6667, 0.4346], ["N", 0.8333, 0.1667, 0.4346], ["Ga", 0.0, 0.5, 0.3912], ["Ga", 0.1667, 0.8333, 0.3912], ["Ga", 0.0, 0.0, 0.3912], ["Ga", 0.1667, 0.3333, 0.3912], ["Ga", 0.3333, 0.6667, 0.3912], ["Ga", 0.3333, 0.1667, 0.3912], ["Ga", 0.5, 0.5, 0.3912], ["Ga", 0.6667, 0.8333, 0.3912], ["Ga", 0.5, 0.0, 0.3912], ["Ga", 0.6667, 0.3333, 0.3912], ["Ga", 0.8333, 0.6667, 0.3912], ["Ga", 0.8333, 0.1667, 0.3912], ["N", 0.1667, 0.6667, 0.3771], ["N", 0.3333, 1.0, 0.3771], ["N", 0.1667, 0.1667, 0.3771], ["N", 0.3333, 0.5, 0.3771], ["N", 0.5, 0.8333, 0.3771], ["N", 0.5, 0.3333, 0.3771], ["N", 0.6667, 0.6667, 0.3771], ["N", 0.8333, 1.0, 0.3771], ["N", 0.6667, 0.1667, 0.3771], ["N", 0.8333, 0.5, 0.3771], ["N", 0.0, 0.8333, 0.3771], ["N", 1.0, 0.3333, 0.3771], ["H", 0.3333, 1.0, 0.3545], ["H", 0.1667, 0.1667, 0.3545], ["H", 0.3333, 0.5, 0.3545], ["H", 0.5, 0.8333, 0.3545], ["H", 0.6667, 0.6667, 0.3545], ["H", 0.6667, 0.1667, 0.3545], ["H", 0.8333, 0.5, 0.3545], ["H", 0.0, 0.8333, 0.3545], ["H", 1.0, 0.3333, 0.3545], ["Ga", 0.0047, 0.5063, 0.002], ["Ga", 0.1694, 0.8316, 0.9965], ["Ga", 0.0001, 0.0015, 0.999], ["Ga", 0.1794, 0.3343, 0.0001], ["Ga", 0.3326, 0.6628, 0.0009], ["Ga", 0.3382, 0.1637, 0.9994], ["Ga", 0.5051, 0.4984, 0.0028], ["Ga", 0.6664, 0.8352, 0.0005], ["Ga", 0.5036, 0.998, 0.001], ["Ga", 0.6668, 0.3266, 0.0008], ["Ga", 0.8363, 0.6681, 0.9995], ["Ga", 0.8491, 0.1796, 0.9998], ["N", 0.1702, 0.6721, 0.0151], ["N", 0.3346, 0.9976, 0.0134], ["N", 0.1707, 0.1641, 0.0133], ["N", 0.3399, 0.5001, 0.0154], ["N", 0.4992, 0.8309, 0.0148], ["N", 0.5021, 0.329, 0.015], ["N", 0.6706, 0.6691, 0.0143], ["N", 0.8356, 0.0037, 0.0139], ["N", 0.6733, 0.1642, 0.0144], ["N", 0.8311, 0.4984, 0.0142], ["N", 0.0041, 0.8349, 0.0128], ["N", 0.0152, 0.3426, 0.0149], ["Ga", 0.1674, 0.6684, 0.0576], ["Ga", 0.3326, 0.999, 0.0569], ["Ga", 0.1671, 0.1661, 0.0571], ["Ga", 0.3336, 0.5, 0.058], ["Ga", 0.4998, 0.8329, 0.0576], ["Ga", 0.5, 0.3321, 0.0579], ["Ga", 0.6678, 0.6675, 0.0576], ["Ga", 0.8338, 0.0007, 0.0571], ["Ga", 0.6678, 0.1661, 0.0575], ["Ga", 0.8327, 0.4999, 0.0574], ["Ga", 0.0014, 0.8337, 0.0565], ["Ga", 0.0022, 0.3346, 0.0577], ["N", 0.0, 0.5, 0.0717], ["N", 0.1667, 0.8333, 0.0717], ["N", 0.0, 0.0, 0.0717], ["N", 0.1667, 0.3333, 0.0717], ["N", 0.3333, 0.6667, 0.0717], ["N", 0.3333, 0.1667, 0.0717], ["N", 0.5, 0.5, 0.0717], ["N", 0.6667, 0.8333, 0.0717], ["N", 0.5, 0.0, 0.0717], ["N", 0.6667, 0.3333, 0.0717], ["N", 0.8333, 0.6667, 0.0717], ["N", 0.8333, 0.1667, 0.0717], ["Ga", 0.0, 0.5, 0.115], ["Ga", 0.1667, 0.8333, 0.115], ["Ga", 0.0, 0.0, 0.115], ["Ga", 0.1667, 0.3333, 0.115], ["Ga", 0.3333, 0.6667, 0.115], ["Ga", 0.3333, 0.1667, 0.115], ["Ga", 0.5, 0.5, 0.115], ["Ga", 0.6667, 0.8333, 0.115], ["Ga", 0.5, 0.0, 0.115], ["Ga", 0.6667, 0.3333, 0.115], ["Ga", 0.8333, 0.6667, 0.115], ["Ga", 0.8333, 0.1667, 0.115], ["N", 0.1667, 0.6667, 0.1292], ["N", 0.3333, 1.0, 0.1292], ["N", 0.1667, 0.1667, 0.1292], ["N", 0.3333, 0.5, 0.1292], ["N", 0.5, 0.8333, 0.1292], ["N", 0.5, 0.3333, 0.1292], ["N", 0.6667, 0.6667, 0.1292], ["N", 0.8333, 1.0, 0.1292], ["N", 0.6667, 0.1667, 0.1292], ["N", 0.8333, 0.5, 0.1292], ["N", 0.0, 0.8333, 0.1292], ["N", 1.0, 0.3333, 0.1292], ["Ga", 0.1667, 0.6667, 0.1725], ["Ga", 0.3333, 1.0, 0.1725], ["Ga", 0.1667, 0.1667, 0.1725], ["Ga", 0.3333, 0.5, 0.1725], ["Ga", 0.5, 0.8333, 0.1725], ["Ga", 0.5, 0.3333, 0.1725], ["Ga", 0.6667, 0.6667, 0.1725], ["Ga", 0.8333, 1.0, 0.1725], ["Ga", 0.6667, 0.1667, 0.1725], ["Ga", 0.8333, 0.5, 0.1725], ["Ga", 0.0, 0.8333, 0.1725], ["Ga", 1.0, 0.3333, 0.1725], ["N", 0.0, 0.5, 0.1867], ["N", 0.1667, 0.8333, 0.1867], ["N", 0.0, 0.0, 0.1867], ["N", 0.1667, 0.3333, 0.1867], ["N", 0.3333, 0.6667, 0.1867], ["N", 0.3333, 0.1667, 0.1867], ["N", 0.5, 0.5, 0.1867], ["N", 0.6667, 0.8333, 0.1867], ["N", 0.5, 0.0, 0.1867], ["N", 0.6667, 0.3333, 0.1867], ["N", 0.8333, 0.6667, 0.1867], ["N", 0.8333, 0.1667, 0.1867], ["Ga", 0.0, 0.5, 0.23], ["Ga", 0.1667, 0.8333, 0.23], ["Ga", 0.0, 0.0, 0.23], ["Ga", 0.1667, 0.3333, 0.23], ["Ga", 0.3333, 0.6667, 0.23], ["Ga", 0.3333, 0.1667, 0.23], ["Ga", 0.5, 0.5, 0.23], ["Ga", 0.6667, 0.8333, 0.23], ["Ga", 0.5, 0.0, 0.23], ["Ga", 0.6667, 0.3333, 0.23], ["Ga", 0.8333, 0.6667, 0.23], ["Ga", 0.8333, 0.1667, 0.23], ["N", 0.1667, 0.6667, 0.2442], ["N", 0.3333, 1.0, 0.2442], ["N", 0.1667, 0.1667, 0.2442], ["N", 0.3333, 0.5, 0.2442], ["N", 0.5, 0.8333, 0.2442], ["N", 0.5, 0.3333, 0.2442], ["N", 0.6667, 0.6667, 0.2442], ["N", 0.8333, 1.0, 0.2442], ["N", 0.6667, 0.1667, 0.2442], ["N", 0.8333, 0.5, 0.2442], ["N", 0.0, 0.8333, 0.2442], ["N", 1.0, 0.3333, 0.2442], ["H", 0.3333, 1.0, 0.2668], ["H", 0.1667, 0.1667, 0.2668], ["H", 0.3333, 0.5, 0.2668], ["H", 0.5, 0.8333, 0.2668], ["H", 0.6667, 0.6667, 0.2668], ["H", 0.6667, 0.1667, 0.2668], ["H", 0.8333, 0.5, 0.2668], ["H", 0.0, 0.8333, 0.2668], ["H", 1.0, 0.3333, 0.2668], ["O", 0.9305, 0.1175, 0.8875], ["O", 0.2746, 0.7372, 0.7677], ["Ho", 0.3103, 0.8175, 0.688], ["O", 0.5037, 0.8105, 0.8841], ["Ta", 0.7835, 0.0909, 0.8065], ["O", 0.3218, 0.035, 0.8413], ["O", 0.4912, 0.9925, 0.9596], ["O", 0.1108, 0.9747, 0.762], ["O", 0.7786, 0.3394, 0.7147], ["O", 0.8578, 0.8527, 0.833], ["Ta", 0.3343, 0.1724, 0.8138], ["Ho", 0.0392, 0.7325, 0.7604], ["O", 0.4531, 0.8851, 0.8118], ["O", 0.9599, 0.1368, 0.7898], ["Ho", 0.6092, 0.449, 0.8703], ["O", 0.3264, 0.22, 0.7279], ["O", 0.674, 0.1273, 0.9107], ["Ta", 0.2728, 0.5907, 0.7405], ["O", 0.5096, 0.4964, 0.6628], ["Ho", 0.8361, 0.2567, 0.8739], ["O", 0.9832, 0.0012, 0.9582], ["O", 0.8942, 0.5043, 0.7729], ["Ho", 0.0905, 0.8781, 0.8445], ["O", 0.676, 0.1469, 0.7856], ["O", 0.9742, 0.999, 0.663], ["O", 0.3044, 0.151, 0.6622], ["Ho", 0.5383, 0.6798, 0.6897], ["O", 0.899, 0.6311, 0.72], ["O", 0.7639, 0.5558, 0.8272], ["Ho", 0.8085, 0.0286, 0.9365], ["O", 0.1846, 0.4509, 0.7677], ["Ho", 0.3568, 0.5827, 0.8713], ["Ta", 0.1087, 0.1535, 0.8759], ["O", 0.8514, 0.7504, 0.777], ["Ho", 0.1286, 0.3379, 0.8097], ["O", 0.4923, 0.3213, 0.8271], ["O", 0.3712, 0.1794, 0.9576], ["O", 0.2514, 0.7844, 0.8546], ["Ho", 0.0043, 0.8591, 0.9316], ["O", 0.442, 0.7619, 0.7248], ["Ta", 0.5292, 0.1394, 0.9313], ["O", 0.821, 0.1619, 0.6646], ["Ho", 0.732, 0.3564, 0.8097], ["O", 0.4563, 0.4931, 0.9046], ["O", 0.3038, 0.6361, 0.9615], ["Ho", 0.9987, 0.8326, 0.6867], ["O", 0.6886, 0.0074, 0.716], ["O", 0.7082, 0.9223, 0.7825], ["O", 0.8316, 0.6905, 0.6585], ["Ho", 0.8205, 0.4719, 0.9347], ["O", 0.6607, 0.2924, 0.96], ["O", 0.368, 0.4998, 0.7217], ["O", 0.8386, 0.8669, 0.7137], ["Ta", 0.2901, 0.0499, 0.7423], ["Ho", 0.9063, 0.9634, 0.7582], ["Ho", 0.616, 0.136, 0.6904], ["O", 0.9043, 0.2181, 0.9607], ["O", 0.8321, 0.6703, 0.9581], ["Ho", 0.1062, 0.4386, 0.9377], ["O", 0.232, 0.3422, 0.959], ["O", 0.9751, 0.1586, 0.7133], ["O", 0.1417, 0.5725, 0.7134], ["Ta", 0.2687, 0.7398, 0.8149], ["O", 0.1562, 0.3466, 0.6629], ["O", 0.2814, 0.2837, 0.7901], ["Ho", 0.5282, 0.9319, 0.7596], ["O", 0.7607, 0.5807, 0.9021], ["Ta", 0.7227, 0.6844, 0.8107], ["O", 0.3766, 0.086, 0.7808], ["Ho", 0.4736, 0.9772, 0.8618], ["O", 0.2599, 0.5705, 0.8242], ["O", 0.5944, 0.6454, 0.8485], ["O", 0.0005, 0.5239, 0.962], ["Ta", 0.834, 0.0128, 0.6901], ["Ho", 0.6484, 0.6625, 0.9331], ["O", 0.2333, 0.5949, 0.9049], ["O", 0.6284, 0.2916, 0.6588], ["O", 0.4737, 0.9771, 0.6614], ["Ho", 0.7485, 0.4919, 0.6774], ["O", 0.6566, 0.8376, 0.9598], ["Ho", 0.3186, 0.3196, 0.6846], ["O", 0.8017, 0.8522, 0.9102], ["O", 0.3923, 0.9991, 0.9058], ["O", 0.169, 0.8341, 0.9548], ["O", 0.4452, 0.0297, 0.7262], ["O", 0.9357, 0.4077, 0.9066], ["Ta", 0.3792, 0.3368, 0.9354], ["O", 0.624, 0.489, 0.72], ["O", 0.227, 0.2259, 0.9079], ["O", 0.6773, 0.2926, 0.8569], ["Ho", 0.7179, 0.8567, 0.8681], ["O", 0.5623, 0.607, 0.7864], ["O", 0.6815, 0.8598, 0.6628], ["Ta", 0.7636, 0.4611, 0.7416], ["O", 0.7067, 0.0335, 0.8457], ["O", 0.6161, 0.3662, 0.7699], ["Ho", 0.3276, 0.7911, 0.9303], ["O", 0.5176, 0.2952, 0.9117], ["O", 0.9418, 0.4781, 0.6616], ["Ho", 0.4557, 0.4252, 0.7588], ["O", 0.1431, 0.1074, 0.8349], ["O", 0.5158, 0.4791, 0.9618], ["O", 0.8986, 0.2888, 0.8239], ["O", 0.1768, 0.8746, 0.7199], ["O", 0.1505, 0.8115, 0.6602], ["O", 0.1067, 0.7595, 0.8068], ["Ho", 0.9998, 0.3605, 0.6901], ["O", 0.0771, 0.9632, 0.8866], ["O", 0.3666, 0.6754, 0.6639], ["O", 0.1793, 0.3382, 0.8594]]}, "structure_after_r2scan": {"lattice_angstrom": [[9.567, 5.524, 0.0], [-9.567, 5.524, 0.0], [0.0, 0.0, 45.163]], "sites_fractional": [["Ga", 0.99, 0.5022, 0.6223], ["Ga", 0.1647, 0.8332, 0.6204], ["Ga", 0.9989, 0.0041, 0.6221], ["Ga", 0.1634, 0.3361, 0.6214], ["Ga", 0.3345, 0.6668, 0.623], ["Ga", 0.3296, 0.1642, 0.6225], ["Ga", 0.5001, 0.5003, 0.6211], ["Ga", 0.6684, 0.8396, 0.6219], ["Ga", 0.494, 0.9964, 0.6202], ["Ga", 0.6576, 0.3268, 0.6184], ["Ga", 0.8324, 0.6744, 0.6187], ["Ga", 0.8298, 0.1676, 0.6213], ["N", 0.1646, 0.6637, 0.6082], ["N", 0.3302, 0.9999, 0.6065], ["N", 0.1636, 0.169, 0.6076], ["N", 0.3327, 0.501, 0.6077], ["N", 0.499, 0.8323, 0.6071], ["N", 0.4936, 0.3323, 0.6063], ["N", 0.663, 0.6706, 0.6069], ["N", 0.8334, 0.0037, 0.6071], ["N", 0.6632, 0.1624, 0.6064], ["N", 0.8251, 0.5013, 0.6064], ["N", 0.0011, 0.8393, 0.6065], ["N", 0.9955, 0.336, 0.6079], ["Ga", 0.1668, 0.6659, 0.5645], ["Ga", 0.333, 0.0005, 0.5637], ["Ga", 0.1664, 0.1669, 0.5644], ["Ga", 0.3333, 0.5004, 0.5643], ["Ga", 0.4999, 0.8328, 0.5641], ["Ga", 0.4983, 0.3331, 0.5636], ["Ga", 0.6655, 0.6672, 0.5638], ["Ga", 0.8335, 0.0004, 0.564], ["Ga", 0.6664, 0.1655, 0.5634], ["Ga", 0.8327, 0.5003, 0.5635], ["Ga", 0.0008, 0.835, 0.5635], ["Ga", 0.9995, 0.3338, 0.5643], ["N", 0.0, 0.5, 0.5496], ["N", 0.1667, 0.8333, 0.5496], ["N", 0.0, 0.0, 0.5496], ["N", 0.1667, 0.3333, 0.5496], ["N", 0.3333, 0.6667, 0.5496], ["N", 0.3333, 0.1667, 0.5496], ["N", 0.5, 0.5, 0.5496], ["N", 0.6667, 0.8333, 0.5496], ["N", 0.5, 0.0, 0.5496], ["N", 0.6667, 0.3333, 0.5496], ["N", 0.8333, 0.6667, 0.5496], ["N", 0.8333, 0.1667, 0.5496], ["Ga", 0.0, 0.5, 0.5062], ["Ga", 0.1667, 0.8333, 0.5062], ["Ga", 0.0, 0.0, 0.5062], ["Ga", 0.1667, 0.3333, 0.5062], ["Ga", 0.3333, 0.6667, 0.5062], ["Ga", 0.3333, 0.1667, 0.5062], ["Ga", 0.5, 0.5, 0.5062], ["Ga", 0.6667, 0.8333, 0.5062], ["Ga", 0.5, 0.0, 0.5062], ["Ga", 0.6667, 0.3333, 0.5062], ["Ga", 0.8333, 0.6667, 0.5062], ["Ga", 0.8333, 0.1667, 0.5062], ["N", 0.1667, 0.6667, 0.4921], ["N", 0.3333, 1.0, 0.4921], ["N", 0.1667, 0.1667, 0.4921], ["N", 0.3333, 0.5, 0.4921], ["N", 0.5, 0.8333, 0.4921], ["N", 0.5, 0.3333, 0.4921], ["N", 0.6667, 0.6667, 0.4921], ["N", 0.8333, 1.0, 0.4921], ["N", 0.6667, 0.1667, 0.4921], ["N", 0.8333, 0.5, 0.4921], ["N", 0.0, 0.8333, 0.4921], ["N", 1.0, 0.3333, 0.4921], ["Ga", 0.1667, 0.6667, 0.4487], ["Ga", 0.3333, 1.0, 0.4487], ["Ga", 0.1667, 0.1667, 0.4487], ["Ga", 0.3333, 0.5, 0.4487], ["Ga", 0.5, 0.8333, 0.4487], ["Ga", 0.5, 0.3333, 0.4487], ["Ga", 0.6667, 0.6667, 0.4487], ["Ga", 0.8333, 1.0, 0.4487], ["Ga", 0.6667, 0.1667, 0.4487], ["Ga", 0.8333, 0.5, 0.4487], ["Ga", 0.0, 0.8333, 0.4487], ["Ga", 1.0, 0.3333, 0.4487], ["N", 0.0, 0.5, 0.4346], ["N", 0.1667, 0.8333, 0.4346], ["N", 0.0, 0.0, 0.4346], ["N", 0.1667, 0.3333, 0.4346], ["N", 0.3333, 0.6667, 0.4346], ["N", 0.3333, 0.1667, 0.4346], ["N", 0.5, 0.5, 0.4346], ["N", 0.6667, 0.8333, 0.4346], ["N", 0.5, 0.0, 0.4346], ["N", 0.6667, 0.3333, 0.4346], ["N", 0.8333, 0.6667, 0.4346], ["N", 0.8333, 0.1667, 0.4346], ["Ga", 0.0, 0.5, 0.3912], ["Ga", 0.1667, 0.8333, 0.3912], ["Ga", 0.0, 0.0, 0.3912], ["Ga", 0.1667, 0.3333, 0.3912], ["Ga", 0.3333, 0.6667, 0.3912], ["Ga", 0.3333, 0.1667, 0.3912], ["Ga", 0.5, 0.5, 0.3912], ["Ga", 0.6667, 0.8333, 0.3912], ["Ga", 0.5, 0.0, 0.3912], ["Ga", 0.6667, 0.3333, 0.3912], ["Ga", 0.8333, 0.6667, 0.3912], ["Ga", 0.8333, 0.1667, 0.3912], ["N", 0.1667, 0.6667, 0.3771], ["N", 0.3333, 1.0, 0.3771], ["N", 0.1667, 0.1667, 0.3771], ["N", 0.3333, 0.5, 0.3771], ["N", 0.5, 0.8333, 0.3771], ["N", 0.5, 0.3333, 0.3771], ["N", 0.6667, 0.6667, 0.3771], ["N", 0.8333, 1.0, 0.3771], ["N", 0.6667, 0.1667, 0.3771], ["N", 0.8333, 0.5, 0.3771], ["N", 0.0, 0.8333, 0.3771], ["N", 1.0, 0.3333, 0.3771], ["H", 0.3333, 1.0, 0.3545], ["H", 0.1667, 0.1667, 0.3545], ["H", 0.3333, 0.5, 0.3545], ["H", 0.5, 0.8333, 0.3545], ["H", 0.6667, 0.6667, 0.3545], ["H", 0.6667, 0.1667, 0.3545], ["H", 0.8333, 0.5, 0.3545], ["H", 0.0, 0.8333, 0.3545], ["H", 1.0, 0.3333, 0.3545], ["Ga", 0.0041, 0.5046, 0.0016], ["Ga", 0.1678, 0.8305, 0.9975], ["Ga", 0.9987, 0.9993, 0.9989], ["Ga", 0.1775, 0.3324, 0.9998], ["Ga", 0.3318, 0.6613, 0.0017], ["Ga", 0.3375, 0.1633, 0.9991], ["Ga", 0.5039, 0.4965, 0.0028], ["Ga", 0.6655, 0.833, 0.0004], ["Ga", 0.5032, 0.9979, 0.0012], ["Ga", 0.6663, 0.3259, 0.0006], ["Ga", 0.8344, 0.6648, 0.9996], ["Ga", 0.8467, 0.1768, 0.9994], ["N", 0.1687, 0.6703, 0.0153], ["N", 0.3342, 0.9975, 0.0134], ["N", 0.17, 0.1629, 0.0129], ["N", 0.3384, 0.4975, 0.0153], ["N", 0.499, 0.8305, 0.0148], ["N", 0.5016, 0.3278, 0.0148], ["N", 0.6693, 0.6669, 0.0142], ["N", 0.8346, 0.0018, 0.0139], ["N", 0.6724, 0.1639, 0.0143], ["N", 0.8309, 0.4963, 0.0141], ["N", 0.0022, 0.8328, 0.0129], ["N", 0.0137, 0.3405, 0.0144], ["Ga", 0.1669, 0.668, 0.0577], ["Ga", 0.3326, 0.9992, 0.0569], ["Ga", 0.167, 0.166, 0.0569], ["Ga", 0.3334, 0.4995, 0.0581], ["Ga", 0.4999, 0.8331, 0.0577], ["Ga", 0.5, 0.3319, 0.0578], ["Ga", 0.6676, 0.6673, 0.0575], ["Ga", 0.8336, 0.0006, 0.057], ["Ga", 0.6678, 0.1662, 0.0575], ["Ga", 0.8327, 0.4997, 0.0574], ["Ga", 0.0008, 0.8335, 0.0566], ["Ga", 0.0021, 0.3344, 0.0574], ["N", 0.0, 0.5, 0.0717], ["N", 0.1667, 0.8333, 0.0717], ["N", 0.0, 0.0, 0.0717], ["N", 0.1667, 0.3333, 0.0717], ["N", 0.3333, 0.6667, 0.0717], ["N", 0.3333, 0.1667, 0.0717], ["N", 0.5, 0.5, 0.0717], ["N", 0.6667, 0.8333, 0.0717], ["N", 0.5, 0.0, 0.0717], ["N", 0.6667, 0.3333, 0.0717], ["N", 0.8333, 0.6667, 0.0717], ["N", 0.8333, 0.1667, 0.0717], ["Ga", 0.0, 0.5, 0.115], ["Ga", 0.1667, 0.8333, 0.115], ["Ga", 0.0, 0.0, 0.115], ["Ga", 0.1667, 0.3333, 0.115], ["Ga", 0.3333, 0.6667, 0.115], ["Ga", 0.3333, 0.1667, 0.115], ["Ga", 0.5, 0.5, 0.115], ["Ga", 0.6667, 0.8333, 0.115], ["Ga", 0.5, 0.0, 0.115], ["Ga", 0.6667, 0.3333, 0.115], ["Ga", 0.8333, 0.6667, 0.115], ["Ga", 0.8333, 0.1667, 0.115], ["N", 0.1667, 0.6667, 0.1292], ["N", 0.3333, 1.0, 0.1292], ["N", 0.1667, 0.1667, 0.1292], ["N", 0.3333, 0.5, 0.1292], ["N", 0.5, 0.8333, 0.1292], ["N", 0.5, 0.3333, 0.1292], ["N", 0.6667, 0.6667, 0.1292], ["N", 0.8333, 1.0, 0.1292], ["N", 0.6667, 0.1667, 0.1292], ["N", 0.8333, 0.5, 0.1292], ["N", 0.0, 0.8333, 0.1292], ["N", 1.0, 0.3333, 0.1292], ["Ga", 0.1667, 0.6667, 0.1725], ["Ga", 0.3333, 1.0, 0.1725], ["Ga", 0.1667, 0.1667, 0.1725], ["Ga", 0.3333, 0.5, 0.1725], ["Ga", 0.5, 0.8333, 0.1725], ["Ga", 0.5, 0.3333, 0.1725], ["Ga", 0.6667, 0.6667, 0.1725], ["Ga", 0.8333, 1.0, 0.1725], ["Ga", 0.6667, 0.1667, 0.1725], ["Ga", 0.8333, 0.5, 0.1725], ["Ga", 0.0, 0.8333, 0.1725], ["Ga", 1.0, 0.3333, 0.1725], ["N", 0.0, 0.5, 0.1867], ["N", 0.1667, 0.8333, 0.1867], ["N", 0.0, 0.0, 0.1867], ["N", 0.1667, 0.3333, 0.1867], ["N", 0.3333, 0.6667, 0.1867], ["N", 0.3333, 0.1667, 0.1867], ["N", 0.5, 0.5, 0.1867], ["N", 0.6667, 0.8333, 0.1867], ["N", 0.5, 0.0, 0.1867], ["N", 0.6667, 0.3333, 0.1867], ["N", 0.8333, 0.6667, 0.1867], ["N", 0.8333, 0.1667, 0.1867], ["Ga", 0.0, 0.5, 0.23], ["Ga", 0.1667, 0.8333, 0.23], ["Ga", 0.0, 0.0, 0.23], ["Ga", 0.1667, 0.3333, 0.23], ["Ga", 0.3333, 0.6667, 0.23], ["Ga", 0.3333, 0.1667, 0.23], ["Ga", 0.5, 0.5, 0.23], ["Ga", 0.6667, 0.8333, 0.23], ["Ga", 0.5, 0.0, 0.23], ["Ga", 0.6667, 0.3333, 0.23], ["Ga", 0.8333, 0.6667, 0.23], ["Ga", 0.8333, 0.1667, 0.23], ["N", 0.1667, 0.6667, 0.2442], ["N", 0.3333, 1.0, 0.2442], ["N", 0.1667, 0.1667, 0.2442], ["N", 0.3333, 0.5, 0.2442], ["N", 0.5, 0.8333, 0.2442], ["N", 0.5, 0.3333, 0.2442], ["N", 0.6667, 0.6667, 0.2442], ["N", 0.8333, 1.0, 0.2442], ["N", 0.6667, 0.1667, 0.2442], ["N", 0.8333, 0.5, 0.2442], ["N", 0.0, 0.8333, 0.2442], ["N", 1.0, 0.3333, 0.2442], ["H", 0.3333, 1.0, 0.2668], ["H", 0.1667, 0.1667, 0.2668], ["H", 0.3333, 0.5, 0.2668], ["H", 0.5, 0.8333, 0.2668], ["H", 0.6667, 0.6667, 0.2668], ["H", 0.6667, 0.1667, 0.2668], ["H", 0.8333, 0.5, 0.2668], ["H", 0.0, 0.8333, 0.2668], ["H", 1.0, 0.3333, 0.2668], ["O", 0.9184, 0.0919, 0.8886], ["O", 0.2337, 0.6966, 0.7696], ["Ho", 0.3183, 0.8331, 0.6882], ["O", 0.5366, 0.8261, 0.8887], ["Ta", 0.7944, 0.087, 0.8064], ["O", 0.3802, 0.0436, 0.8412], ["O", 0.492, 0.9953, 0.9597], ["O", 0.1244, 0.9713, 0.7656], ["O", 0.774, 0.3434, 0.7154], ["O", 0.8176, 0.8826, 0.8244], ["Ta", 0.357, 0.1678, 0.8142], ["Ho", 0.0455, 0.7315, 0.7645], ["O", 0.4677, 0.8675, 0.802], ["O", 0.9749, 0.1372, 0.7908], ["Ho", 0.6251, 0.456, 0.8691], ["O", 0.3177, 0.2197, 0.7291], ["O", 0.6632, 0.1344, 0.9083], ["Ta", 0.2783, 0.5903, 0.7399], ["O", 0.5106, 0.5029, 0.663], ["Ho", 0.8712, 0.2664, 0.8708], ["O", 0.9787, 0.9925, 0.9581], ["O", 0.8969, 0.5062, 0.7747], ["Ho", 0.174, 0.888, 0.8539], ["O", 0.687, 0.1519, 0.7874], ["O", 0.9792, 0.9987, 0.6636], ["O", 0.3176, 0.1631, 0.6623], ["Ho", 0.5321, 0.6851, 0.6884], ["O", 0.9032, 0.6383, 0.7226], ["O", 0.7668, 0.5648, 0.8282], ["Ho", 0.809, 0.0198, 0.9365], ["O", 0.2461, 0.456, 0.7684], ["Ho", 0.3781, 0.6187, 0.8724], ["Ta", 0.1016, 0.134, 0.8758], ["O", 0.8553, 0.7465, 0.7788], ["Ho", 0.1376, 0.3403, 0.8082], ["O", 0.5128, 0.3179, 0.8282], ["O", 0.3687, 0.1789, 0.957], ["O", 0.3127, 0.7914, 0.8551], ["Ho", 0.9933, 0.8431, 0.9322], ["O", 0.4333, 0.7682, 0.726], ["Ta", 0.5226, 0.143, 0.9313], ["O", 0.8233, 0.1641, 0.6638], ["Ho", 0.7442, 0.3635, 0.8104], ["O", 0.4493, 0.4979, 0.9057], ["O", 0.3032, 0.6352, 0.9624], ["Ho", 0.9995, 0.8295, 0.6882], ["O", 0.6882, 0.0091, 0.7138], ["O", 0.7241, 0.9441, 0.7758], ["O", 0.8364, 0.6911, 0.6594], ["Ho", 0.8236, 0.4592, 0.9333], ["O", 0.657, 0.2925, 0.9594], ["O", 0.3807, 0.5097, 0.7193], ["O", 0.86, 0.8852, 0.7158], ["Ta", 0.2946, 0.0512, 0.7423], ["Ho", 0.9195, 0.9565, 0.7614], ["Ho", 0.6245, 0.1441, 0.6883], ["O", 0.8932, 0.2088, 0.9602], ["O", 0.8271, 0.6592, 0.9584], ["Ho", 0.1189, 0.4494, 0.9372], ["O", 0.2268, 0.3391, 0.9582], ["O", 0.9783, 0.1738, 0.7119], ["O", 0.1344, 0.5513, 0.7151], ["Ta", 0.2907, 0.7366, 0.8128], ["O", 0.1624, 0.3508, 0.6626], ["O", 0.2925, 0.2765, 0.7944], ["Ho", 0.5564, 0.9637, 0.7562], ["O", 0.7632, 0.5745, 0.9038], ["Ta", 0.7175, 0.689, 0.8108], ["O", 0.3932, 0.0851, 0.7793], ["Ho", 0.5161, 0.9988, 0.8682], ["O", 0.2717, 0.5659, 0.826], ["O", 0.6029, 0.6513, 0.8511], ["O", 0.0009, 0.519, 0.9615], ["Ta", 0.8437, 0.019, 0.6907], ["Ho", 0.6473, 0.656, 0.9328], ["O", 0.2417, 0.6132, 0.9054], ["O", 0.6345, 0.301, 0.6585], ["O", 0.4788, 0.983, 0.6608], ["Ho", 0.7457, 0.4949, 0.6792], ["O", 0.6557, 0.8314, 0.9598], ["Ho", 0.3222, 0.3252, 0.6851], ["O", 0.8049, 0.8408, 0.9116], ["O", 0.3826, 0.9952, 0.906], ["O", 0.1667, 0.83, 0.9558], ["O", 0.4505, 0.0405, 0.7231], ["O", 0.9499, 0.4044, 0.9065], ["Ta", 0.3761, 0.3388, 0.9344], ["O", 0.6245, 0.4917, 0.7211], ["O", 0.224, 0.2251, 0.9059], ["O", 0.7174, 0.3209, 0.8589], ["Ho", 0.7358, 0.8668, 0.8691], ["O", 0.5616, 0.6104, 0.7868], ["O", 0.6877, 0.8616, 0.6632], ["Ta", 0.7643, 0.4662, 0.743], ["O", 0.7185, 0.0449, 0.8467], ["O", 0.6181, 0.3755, 0.7717], ["Ho", 0.3284, 0.7975, 0.9336], ["O", 0.5104, 0.2944, 0.9104], ["O", 0.9405, 0.4839, 0.6617], ["Ho", 0.4481, 0.4265, 0.759], ["O", 0.1816, 0.0925, 0.84], ["O", 0.5102, 0.4747, 0.9618], ["O", 0.9087, 0.2916, 0.8212], ["O", 0.1801, 0.8735, 0.7213], ["O", 0.1561, 0.8212, 0.6609], ["O", 0.1356, 0.7761, 0.8127], ["Ho", 0.0028, 0.3637, 0.688], ["O", 0.0656, 0.9408, 0.8872], ["O", 0.3645, 0.6834, 0.6641], ["O", 0.124, 0.2979, 0.8569]]}, "definitions": "The barrier for holes is the channel's valence edge less the insulator's, and that for electrons is the insulator's conduction edge less the channel's. By our own rule, the glass's valence edge passes over one filled level for every 20 anions, which in oxides usually puts it 0.2 to 0.7 eV under the highest, and with nitrogen can put it further. Its conduction edge passes over up to as many empty levels that are spread over fewer than ten atoms.", "run_times": ["r²SCAN and HSE06 on the channel's crystal in our DFT code (4 atoms): 11 s on 16 vCPUs (Intel Xeon).", "melt, quench and vibrations of the glass with PET-MAD, 6 runs (95 atoms): 1,827 to 1,907 s each on 4 vCPUs (AMD EPYC).", "r²SCAN relaxation of the glass in our DFT code, 6 runs (95 atoms): 103 to 598 s each on 16 vCPUs (AMD EPYC).", "levels of the glass in our DFT code, once with HSE06 and twice with dielectric-dependent PBE0, 6 runs (95 atoms): 207 to 459 s each on 16 vCPUs (AMD EPYC, Intel Xeon).", "melt and quench of the insulator on the channel with PET-MAD, 10 runs (278 atoms): 1,091 to 1,837 s each on 16 vCPUs (AMD EPYC, Intel Xeon).", "r²SCAN relaxation of the stack in our DFT code, 10 runs (368 atoms): 366 to 1,556 s each on 16 vCPUs (AMD EPYC, Intel Xeon)."]}